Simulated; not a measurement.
{"material": "amorphous Si₁O₀.₈N₀.₈ on GaP", "family": "amorphous insulators on silicon, germanium and other cubic channels", "design": {"channel": "GaP", "host": "Si", "guest": null, "share": 0.5, "nitrogen": 0.5}, "what": "one periodic stack of amorphous Si₁O₀.₈N₀.₈ and GaP(001), with two interfaces", "formula": "Ga48N50O49P40Si56", "method": "A stack is periodic, with two abrupt interfaces on GaP(001), and has no native oxide, interlayer, hydrogen or fixed charge. Both of the channel's faces end in Ga. The insulator has just enough extra anions to take the electrons of the faces' cut bonds. The insulator was melted and quenched between the faces by the learned potential PET-MAD, with every mass set to 25 u, under restraints that keep the channel whole, its back bonds free of anions, the anions apart and the film unpolarised. Then r²SCAN relaxed it for up to about eight steps at one k-point, with the channel's inner planes held, and lined up the two sides by the potentials at their atoms. The insulator's edges are medians over 5 cells of the glass alone, which PET-MAD quenched and r²SCAN relaxed. They are from PBE0 with 1/ε∞ of exact exchange, in one snapshot of PET-MAD's zero-point and 300 K vibrations. The channel's edges are HSE06's at r²SCAN's lattice, with the valence edge raised as spin–orbit coupling raises r²SCAN's. The code is our DFT code, but for the channel's lattice and spin–orbit shift and the glass's ε∞, which are VASP's.", "check_against_measurements": {"summary": "This method failed its check, against internal photoemission from one group on 12 channels and photoemission from seven groups on silicon. Between channels, a change in the insulator's conduction edge over the channel's valence edge was 0.68 eV off (root mean square), where 0.5 was allowed and predicting no change gives 0.70. A change of insulator was 0.69 eV off for electrons, against 0.64, and 0.87 for holes, against 0.92. Without silica, both were about twice as far off as predicting no change. Against internal photoemission, the conduction edges of insulators other than silica lay 0.5 eV too low on silicon, on average, and 0.5 eV too high on germanium. Barriers for holes were 0.7 eV too high on average, and Al₂O₃'s and HfO₂'s on silicon 0.9 to 2.3 eV too high. Nine of the alloy channels weren't compared, SiGe among them. The channel's gap, which the barrier for electrons subtracts, is unchecked, as are the density, the permittivity and the bonds.", "properties": {}}, "caveats": ["The potential feels no long-range field, and it sets where the ions near the interface end up, and so the interface's dipole. Melting eight pairs again in r²SCAN moved their mean barriers by up to 0.7 eV, and the standard errors leave that out.", "A stack has a gap if r²SCAN gives it over 0.3 eV at its one k-point. The others are averaged in, and the mean is unsound if they are the majority.", "By our own rule, a cell is partly crystallised if its cations' strongest Bragg peak is over half a perfect crystal's. Glassy ones have 0.15 to 0.4 of it, and some lie between.", "The hybrid's gaps of these glasses can miss those of real films by about 2 eV either way. Silica's is 9.9 eV against a measured 8.9 (Afanas'ev and Stesmans, 2000)."], "this_stack": {"electron_barrier_ev": null, "hole_barrier_ev": null, "r2scan_gap_at_one_k_point_ev": 0.039}, "mean_of_all_stacks": {"electron_barrier_ev": null, "hole_barrier_ev": null, "percent_with_a_gap": 30.0}, "partly_crystallised": false, "strongest_bragg_peak_of_the_cations": 0.202, "mean_atom_of_the_channel_faces": {"bonds_to_insulator_anions": 2.0, "bonds_to_insulator_cations": 0.312, "bonds_along_the_face": 0.0, "share_with_under_four_bonds": 0.062}, "largest_force_left_ev_angstrom": 0.061, "quench_ps": 13.8, "structure_from_learned_potential": {"lattice_angstrom": [[10.9, 0.0, 0.0], [0.0, 10.9, 0.0], [0.0, 0.0, 31.71]], "sites_fractional": [["Ga", 0.996, 0.0022, 0.4578], ["Ga", 0.2789, 0.2937, 0.4325], ["Ga", 0.0083, 0.5485, 0.4348], ["Ga", 0.21, 0.7374, 0.4241], ["Ga", 0.5119, 0.0245, 0.4295], ["Ga", 0.745, 0.256, 0.4172], ["Ga", 0.4991, 0.5149, 0.4236], ["Ga", 0.7241, 0.7475, 0.4303], ["P", 0.1196, 0.3902, 0.3924], ["P", 0.3741, 0.1403, 0.3891], ["P", 0.1107, 0.8972, 0.3926], ["P", 0.3653, 0.637, 0.3855], ["P", 0.6218, 0.3894, 0.3819], ["P", 0.8823, 0.1209, 0.3874], ["P", 0.624, 0.8859, 0.3868], ["P", 0.8653, 0.6328, 0.3874], ["Ga", 0.0003, 0.2522, 0.3463], ["Ga", 0.2479, 0.0049, 0.3469], ["Ga", 0.0002, 0.7586, 0.3459], ["Ga", 0.2449, 0.5001, 0.3442], ["Ga", 0.499, 0.2514, 0.3426], ["Ga", 0.7576, 0.0056, 0.3438], ["Ga", 0.5009, 0.7573, 0.344], ["Ga", 0.7564, 0.5054, 0.3415], ["P", 0.125, 0.125, 0.3008], ["P", 0.375, 0.375, 0.3008], ["P", 0.125, 0.625, 0.3008], ["P", 0.375, 0.875, 0.3008], ["P", 0.625, 0.125, 0.3008], ["P", 0.875, 0.375, 0.3008], ["P", 0.625, 0.625, 0.3008], ["P", 0.875, 0.875, 0.3008], ["Ga", 0.0, 0.0, 0.2578], ["Ga", 0.25, 0.25, 0.2578], ["Ga", 0.0, 0.5, 0.2578], ["Ga", 0.25, 0.75, 0.2578], ["Ga", 0.5, 0.0, 0.2578], ["Ga", 0.75, 0.25, 0.2578], ["Ga", 0.5, 0.5, 0.2578], ["Ga", 0.75, 0.75, 0.2578], ["P", 0.125, 0.375, 0.2148], ["P", 0.375, 0.125, 0.2148], ["P", 0.125, 0.875, 0.2148], ["P", 0.375, 0.625, 0.2148], ["P", 0.625, 0.375, 0.2148], ["P", 0.875, 0.125, 0.2148], ["P", 0.625, 0.875, 0.2148], ["P", 0.875, 0.625, 0.2148], ["Ga", 0.0, 0.25, 0.1719], ["Ga", 0.25, 0.0, 0.1719], ["Ga", 0.0, 0.75, 0.1719], ["Ga", 0.25, 0.5, 0.1719], ["Ga", 0.5, 0.25, 0.1719], ["Ga", 0.75, 0.0, 0.1719], ["Ga", 0.5, 0.75, 0.1719], ["Ga", 0.75, 0.5, 0.1719], ["P", 0.125, 0.125, 0.1289], ["P", 0.375, 0.375, 0.1289], ["P", 0.125, 0.625, 0.1289], ["P", 0.375, 0.875, 0.1289], ["P", 0.625, 0.125, 0.1289], ["P", 0.875, 0.375, 0.1289], ["P", 0.625, 0.625, 0.1289], ["P", 0.875, 0.875, 0.1289], ["Ga", 0.007, 0.9925, 0.0874], ["Ga", 0.2611, 0.2443, 0.0852], ["Ga", 0.0012, 0.4928, 0.0843], ["Ga", 0.2594, 0.742, 0.0874], ["Ga", 0.512, 0.9972, 0.0842], ["Ga", 0.7541, 0.2486, 0.0821], ["Ga", 0.4998, 0.5037, 0.086], ["Ga", 0.7512, 0.7495, 0.0849], ["P", 0.1344, 0.3671, 0.0429], ["P", 0.3967, 0.1294, 0.0418], ["P", 0.146, 0.8746, 0.0481], ["P", 0.3867, 0.6321, 0.0409], ["P", 0.6308, 0.4015, 0.0403], ["P", 0.8841, 0.1053, 0.0426], ["P", 0.639, 0.8772, 0.0397], ["P", 0.8764, 0.6232, 0.0419], ["Ga", 0.0377, 0.2042, 0.0042], ["Ga", 0.2746, 0.9899, 0.002], ["Ga", 0.0254, 0.7455, 0.0084], ["Ga", 0.2515, 0.5073, 0.0027], ["Ga", 0.5165, 0.2716, 0.9979], ["Ga", 0.8141, 0.9513, 0.9932], ["Ga", 0.4988, 0.7769, 0.9932], ["Ga", 0.7124, 0.5675, 0.9924], ["N", 0.5091, 0.1613, 0.6721], ["N", 0.7152, 0.2808, 0.6286], ["Si", 0.1256, 0.2189, 0.504], ["N", 0.5447, 0.0557, 0.9102], ["N", 0.5951, 0.2778, 0.8715], ["Si", 0.7958, 0.3085, 0.9506], ["Si", 0.8564, 0.2222, 0.6515], ["Si", 0.5068, 0.6069, 0.8309], ["O", 0.0213, 0.562, 0.9174], ["N", 0.7618, 0.0749, 0.8582], ["Si", 0.8747, 0.0959, 0.8188], ["Si", 0.2765, 0.5692, 0.7872], ["Si", 0.6616, 0.4264, 0.6498], ["Si", 0.4277, 0.8987, 0.514], ["Si", 0.2485, 0.0512, 0.5741], ["N", 0.802, 0.7662, 0.4813], ["N", 0.5634, 0.732, 0.8067], ["Si", 0.9329, 0.391, 0.8314], ["N", 0.5238, 0.4658, 0.8119], ["N", 0.4386, 0.7389, 0.5223], ["Si", 0.5659, 0.8486, 0.7673], ["O", 0.7796, 0.1183, 0.6762], ["Si", 0.1077, 0.7856, 0.7886], ["O", 0.1801, 0.2586, 0.9155], ["O", 0.0844, 0.0397, 0.8977], ["O", 0.0764, 0.3626, 0.8433], ["Si", 0.635, 0.4898, 0.5577], ["Si", 0.1694, 0.954, 0.6578], ["N", 0.8551, 0.7158, 0.6799], ["O", 0.2155, 0.7048, 0.904], ["Si", 0.4447, 0.6758, 0.7124], ["O", 0.8279, 0.2685, 0.9032], ["N", 0.2463, 0.412, 0.7844], ["N", 0.004, 0.3145, 0.5274], ["Si", 0.0789, 0.3944, 0.6564], ["N", 0.6902, 0.6252, 0.5366], ["Si", 0.8688, 0.3754, 0.5079], ["Si", 0.3148, 0.6516, 0.5426], ["Si", 0.2318, 0.3392, 0.7373], ["O", 0.3072, 0.056, 0.9098], ["N", 0.0351, 0.0537, 0.8171], ["Si", 0.8788, 0.8355, 0.9228], ["N", 0.8042, 0.2812, 0.4726], ["Si", 0.7015, 0.7526, 0.6922], ["O", 0.2851, 0.9616, 0.6896], ["O", 0.3177, 0.9717, 0.5379], ["Si", 0.3053, 0.9205, 0.7383], ["Si", 0.6839, 0.9883, 0.8964], ["Si", 0.4546, 0.2997, 0.6813], ["O", 0.9223, 0.4905, 0.794], ["Si", 0.2151, 0.3198, 0.8281], ["O", 0.4083, 0.4054, 0.4543], ["Si", 0.0618, 0.9487, 0.8588], ["N", 0.9484, 0.7646, 0.7779], ["Si", 0.752, 0.8969, 0.6141], ["N", 0.3382, 0.3471, 0.8639], ["O", 0.4213, 0.9234, 0.4639], ["O", 0.0076, 0.5207, 0.645], ["O", 0.7844, 0.4875, 0.668], ["N", 0.6095, 0.6778, 0.9616], ["N", 0.6285, 0.8458, 0.8833], ["O", 0.3275, 0.155, 0.6], ["Si", 0.7435, 0.1447, 0.4881], ["O", 0.3509, 0.5973, 0.5889], ["N", 0.1281, 0.2147, 0.7463], ["N", 0.0122, 0.8852, 0.5049], ["O", 0.1919, 0.7354, 0.5412], ["N", 0.1315, 0.1383, 0.552], ["O", 0.9709, 0.5519, 0.723], ["O", 0.3957, 0.8547, 0.874], ["Si", 0.3034, 0.3455, 0.9189], ["Si", 0.2764, 0.7562, 0.8609], ["O", 0.9166, 0.2933, 0.9776], ["Si", 0.4174, 0.9618, 0.9189], ["O", 0.792, 0.47, 0.9462], ["N", 0.7055, 0.8392, 0.7376], ["O", 0.184, 0.839, 0.749], ["Si", 0.1671, 0.1254, 0.7921], ["O", 0.1724, 0.4077, 0.6958], ["Si", 0.0592, 0.1766, 0.7008], ["N", 0.3919, 0.8935, 0.9661], ["O", 0.086, 0.1421, 0.4629], ["O", 0.5709, 0.3975, 0.6883], ["N", 0.1327, 0.6308, 0.7856], ["O", 0.8771, 0.5135, 0.4848], ["O", 0.8874, 0.9129, 0.6329], ["Si", 0.8499, 0.879, 0.7562], ["N", 0.139, 0.3279, 0.6114], ["O", 0.5953, 0.6543, 0.7055], ["N", 0.7801, 0.9541, 0.9352], ["N", 0.2598, 0.4793, 0.9422], ["N", 0.1633, 0.8436, 0.8362], ["O", 0.9502, 0.8648, 0.8774], ["N", 0.3785, 0.3799, 0.6402], ["Si", 0.639, 0.1301, 0.6518], ["N", 0.2539, 0.2938, 0.4902], ["N", 0.77, 0.9003, 0.5591], ["N", 0.1538, 0.0978, 0.9785], ["O", 0.4042, 0.6253, 0.6655], ["Si", 0.9846, 0.6049, 0.7705], ["N", 0.9691, 0.2921, 0.6786], ["O", 0.3502, 0.3566, 0.5584], ["O", 0.2764, 0.0344, 0.7725], ["O", 0.5634, 0.6143, 0.88], ["Si", 0.0697, 0.7409, 0.511], ["N", 0.6569, 0.0257, 0.6125], ["Si", 0.8751, 0.5517, 0.9095], ["O", 0.9068, 0.2144, 0.5985], ["O", 0.6274, 0.1389, 0.4531], ["N", 0.8086, 0.6914, 0.9094], ["Si", 0.6487, 0.7055, 0.9095], ["O", 0.9278, 0.926, 0.7153], ["O", 0.8275, 0.0045, 0.7821], ["Si", 0.4882, 0.3653, 0.847], ["Si", 0.5538, 0.6341, 0.5069], ["Si", 0.8533, 0.8911, 0.5112], ["Si", 0.8278, 0.643, 0.5121], ["O", 0.2103, 0.9503, 0.6088], ["Si", 0.747, 0.2309, 0.8624], ["Si", 0.9043, 0.5702, 0.6787], ["O", 0.6683, 0.8088, 0.645], ["Si", 0.9466, 0.8442, 0.6734], ["Si", 0.6596, 0.0151, 0.5593], ["N", 0.7698, 0.3968, 0.5523], ["N", 0.5842, 0.4995, 0.61], ["Si", 0.5507, 0.2124, 0.9205], ["Si", 0.3009, 0.3026, 0.6019], ["O", 0.3626, 0.5939, 0.745], ["N", 0.8498, 0.2578, 0.8209], ["N", 0.5429, 0.9635, 0.8022], ["O", 0.3659, 0.2964, 0.7224], ["O", 0.5484, 0.972, 0.5302], ["Si", 0.762, 0.2598, 0.5761], ["O", 0.0905, 0.8254, 0.6644], ["N", 0.1023, 0.6674, 0.463], ["O", 0.2851, 0.5395, 0.5107], ["N", 0.4279, 0.2834, 0.9435], ["O", 0.8614, 0.4705, 0.8675], ["Si", 0.5387, 0.8576, 0.8395], ["N", 0.0776, 0.0753, 0.6654], ["N", 0.6575, 0.2407, 0.9599], ["N", 0.8298, 0.0195, 0.4821], ["N", 0.7044, 0.1566, 0.5417], ["Si", 0.1592, 0.5952, 0.9328], ["Si", 0.1788, 0.1137, 0.9272], ["Si", 0.361, 0.4086, 0.509], ["N", 0.5151, 0.4846, 0.5216], ["Si", 0.4268, 0.5292, 0.6265], ["O", 0.1427, 0.6407, 0.9822], ["O", 0.5871, 0.6381, 0.455], ["N", 0.4379, 0.827, 0.7331], ["Si", 0.048, 0.2517, 0.5754], ["N", 0.9419, 0.8393, 0.9713], ["N", 0.3421, 0.6403, 0.8312], ["O", 0.9565, 0.6684, 0.5372]]}, "structure_after_r2scan": {"lattice_angstrom": [[10.9, 0.0, 0.0], [0.0, 10.9, 0.0], [0.0, 0.0, 31.71]], "sites_fractional": [["Ga", 0.9933, 0.991, 0.4591], ["Ga", 0.2729, 0.2861, 0.432], ["Ga", 0.0057, 0.5427, 0.4345], ["Ga", 0.2083, 0.734, 0.4258], ["Ga", 0.5051, 0.0153, 0.4292], ["Ga", 0.7375, 0.251, 0.4174], ["Ga", 0.4926, 0.5077, 0.4244], ["Ga", 0.7195, 0.7393, 0.4301], ["P", 0.1172, 0.3872, 0.3921], ["P", 0.3705, 0.1357, 0.3889], ["P", 0.1074, 0.8931, 0.3931], ["P", 0.3618, 0.6339, 0.3861], ["P", 0.6178, 0.3867, 0.382], ["P", 0.8764, 0.1211, 0.3858], ["P", 0.6217, 0.8808, 0.387], ["P", 0.8625, 0.6285, 0.3874], ["Ga", 0.9996, 0.2506, 0.3459], ["Ga", 0.2457, 0.0017, 0.3468], ["Ga", 0.9982, 0.7553, 0.3461], ["Ga", 0.2435, 0.4984, 0.3442], ["Ga", 0.4964, 0.2478, 0.3428], ["Ga", 0.7537, 0.0012, 0.3435], ["Ga", 0.4982, 0.7535, 0.3441], ["Ga", 0.7538, 0.502, 0.3416], ["P", 0.125, 0.125, 0.3008], ["P", 0.375, 0.375, 0.3008], ["P", 0.125, 0.625, 0.3008], ["P", 0.375, 0.875, 0.3008], ["P", 0.625, 0.125, 0.3008], ["P", 0.875, 0.375, 0.3008], ["P", 0.625, 0.625, 0.3008], ["P", 0.875, 0.875, 0.3008], ["Ga", 0.0, 0.0, 0.2578], ["Ga", 0.25, 0.25, 0.2578], ["Ga", 0.0, 0.5, 0.2578], ["Ga", 0.25, 0.75, 0.2578], ["Ga", 0.5, 0.0, 0.2578], ["Ga", 0.75, 0.25, 0.2578], ["Ga", 0.5, 0.5, 0.2578], ["Ga", 0.75, 0.75, 0.2578], ["P", 0.125, 0.375, 0.2148], ["P", 0.375, 0.125, 0.2148], ["P", 0.125, 0.875, 0.2148], ["P", 0.375, 0.625, 0.2148], ["P", 0.625, 0.375, 0.2148], ["P", 0.875, 0.125, 0.2148], ["P", 0.625, 0.875, 0.2148], ["P", 0.875, 0.625, 0.2148], ["Ga", 0.0, 0.25, 0.1719], ["Ga", 0.25, 0.0, 0.1719], ["Ga", 0.0, 0.75, 0.1719], ["Ga", 0.25, 0.5, 0.1719], ["Ga", 0.5, 0.25, 0.1719], ["Ga", 0.75, 0.0, 0.1719], ["Ga", 0.5, 0.75, 0.1719], ["Ga", 0.75, 0.5, 0.1719], ["P", 0.125, 0.125, 0.1289], ["P", 0.375, 0.375, 0.1289], ["P", 0.125, 0.625, 0.1289], ["P", 0.375, 0.875, 0.1289], ["P", 0.625, 0.125, 0.1289], ["P", 0.875, 0.375, 0.1289], ["P", 0.625, 0.625, 0.1289], ["P", 0.875, 0.875, 0.1289], ["Ga", 0.0083, 0.99, 0.0874], ["Ga", 0.2612, 0.2414, 0.0855], ["Ga", 0.0029, 0.4897, 0.0843], ["Ga", 0.2618, 0.7382, 0.0877], ["Ga", 0.5131, 0.994, 0.0844], ["Ga", 0.7546, 0.2454, 0.0819], ["Ga", 0.502, 0.5008, 0.086], ["Ga", 0.7539, 0.7459, 0.0847], ["P", 0.1314, 0.3583, 0.0424], ["P", 0.3937, 0.1227, 0.0418], ["P", 0.144, 0.8674, 0.048], ["P", 0.3839, 0.6237, 0.0406], ["P", 0.6286, 0.3926, 0.0399], ["P", 0.8796, 0.0962, 0.0423], ["P", 0.6372, 0.8703, 0.0392], ["P", 0.875, 0.6159, 0.041], ["Ga", 0.0345, 0.194, 0.0036], ["Ga", 0.2735, 0.9796, 0.0018], ["Ga", 0.0275, 0.7354, 0.0077], ["Ga", 0.2505, 0.4951, 0.0021], ["Ga", 0.5122, 0.2616, 0.9974], ["Ga", 0.8095, 0.9393, 0.9927], ["Ga", 0.4952, 0.7644, 0.9936], ["Ga", 0.7087, 0.5539, 0.9923], ["N", 0.4988, 0.1444, 0.6708], ["N", 0.7057, 0.2642, 0.6275], ["Si", 0.1176, 0.2094, 0.503], ["N", 0.5387, 0.0384, 0.91], ["N", 0.5898, 0.2593, 0.8713], ["Si", 0.7902, 0.293, 0.9502], ["Si", 0.8466, 0.2038, 0.6504], ["Si", 0.4976, 0.5871, 0.8309], ["O", 0.0149, 0.5483, 0.9186], ["N", 0.7543, 0.0557, 0.8576], ["Si", 0.868, 0.0759, 0.8182], ["Si", 0.2682, 0.5493, 0.7857], ["Si", 0.6507, 0.4091, 0.6489], ["Si", 0.4185, 0.8862, 0.5122], ["Si", 0.2384, 0.0371, 0.5723], ["N", 0.797, 0.7556, 0.4812], ["N", 0.5509, 0.7152, 0.8065], ["Si", 0.9279, 0.3713, 0.8311], ["N", 0.5186, 0.447, 0.8124], ["N", 0.43, 0.7273, 0.5215], ["Si", 0.5558, 0.8296, 0.7662], ["O", 0.7679, 0.1009, 0.6752], ["Si", 0.0985, 0.7654, 0.7872], ["O", 0.1726, 0.2407, 0.9156], ["O", 0.0789, 0.0175, 0.8974], ["O", 0.0709, 0.342, 0.8431], ["Si", 0.6274, 0.4776, 0.5571], ["Si", 0.158, 0.9364, 0.6554], ["N", 0.8447, 0.6981, 0.6788], ["O", 0.2102, 0.6889, 0.9035], ["Si", 0.4355, 0.6576, 0.711], ["O", 0.8213, 0.2477, 0.9033], ["N", 0.2393, 0.3924, 0.7833], ["N", 0.9955, 0.3027, 0.527], ["Si", 0.0686, 0.3774, 0.6556], ["N", 0.6838, 0.6128, 0.5364], ["Si", 0.861, 0.3652, 0.5078], ["Si", 0.3072, 0.6395, 0.5421], ["Si", 0.2216, 0.3198, 0.736], ["O", 0.3008, 0.0391, 0.9095], ["N", 0.0284, 0.0342, 0.8163], ["Si", 0.8721, 0.8179, 0.9218], ["N", 0.796, 0.2715, 0.4726], ["Si", 0.6913, 0.7355, 0.6908], ["O", 0.2734, 0.9408, 0.6876], ["O", 0.3083, 0.9596, 0.5357], ["Si", 0.2941, 0.9006, 0.7362], ["Si", 0.6769, 0.9702, 0.8956], ["Si", 0.4437, 0.2821, 0.6798], ["O", 0.9159, 0.4702, 0.7938], ["Si", 0.2085, 0.2994, 0.8265], ["O", 0.4025, 0.3956, 0.4541], ["Si", 0.0547, 0.9294, 0.8576], ["N", 0.9391, 0.7442, 0.7774], ["Si", 0.7408, 0.8816, 0.6127], ["N", 0.3311, 0.3248, 0.8629], ["O", 0.4118, 0.9103, 0.4619], ["O", 0.997, 0.5038, 0.6443], ["O", 0.773, 0.4694, 0.6676], ["N", 0.6045, 0.664, 0.9618], ["N", 0.6216, 0.8277, 0.8826], ["O", 0.3182, 0.1405, 0.598], ["Si", 0.7359, 0.1338, 0.4873], ["O", 0.3426, 0.5839, 0.5881], ["N", 0.1189, 0.1944, 0.745], ["N", 0.0058, 0.8757, 0.506], ["O", 0.1846, 0.7238, 0.5419], ["N", 0.1221, 0.1252, 0.5505], ["O", 0.9572, 0.5323, 0.7224], ["O", 0.3886, 0.8365, 0.873], ["Si", 0.2966, 0.3272, 0.918], ["Si", 0.2683, 0.7366, 0.8595], ["O", 0.9115, 0.2816, 0.9773], ["Si", 0.4114, 0.9462, 0.9189], ["O", 0.786, 0.4539, 0.9458], ["N", 0.6951, 0.8198, 0.7372], ["O", 0.173, 0.8195, 0.7475], ["Si", 0.1603, 0.1056, 0.7903], ["O", 0.1607, 0.3905, 0.6954], ["Si", 0.0491, 0.1584, 0.6992], ["N", 0.3874, 0.8802, 0.9665], ["O", 0.0784, 0.1337, 0.4616], ["O", 0.5591, 0.3804, 0.6873], ["N", 0.1242, 0.6109, 0.7844], ["O", 0.87, 0.5034, 0.4848], ["O", 0.8752, 0.8975, 0.6323], ["Si", 0.8406, 0.8584, 0.7555], ["N", 0.1294, 0.3116, 0.6106], ["O", 0.5856, 0.6366, 0.7043], ["N", 0.7726, 0.9356, 0.9347], ["N", 0.2539, 0.4621, 0.9415], ["N", 0.1556, 0.8235, 0.835], ["O", 0.9424, 0.8468, 0.8765], ["N", 0.3675, 0.3641, 0.6391], ["Si", 0.6285, 0.1145, 0.6503], ["N", 0.2464, 0.284, 0.4896], ["N", 0.7612, 0.8877, 0.5581], ["N", 0.1476, 0.0825, 0.9782], ["O", 0.3932, 0.6085, 0.6645], ["Si", 0.9755, 0.5848, 0.7696], ["N", 0.9586, 0.2743, 0.6775], ["O", 0.3434, 0.3438, 0.5575], ["O", 0.2692, 0.0136, 0.7712], ["O", 0.5555, 0.5981, 0.8798], ["Si", 0.063, 0.7312, 0.5117], ["N", 0.6456, 0.0097, 0.6112], ["Si", 0.8697, 0.5344, 0.9093], ["O", 0.897, 0.1982, 0.5973], ["O", 0.6205, 0.1294, 0.4522], ["N", 0.8018, 0.6739, 0.9096], ["Si", 0.6413, 0.6886, 0.9093], ["O", 0.9177, 0.9064, 0.7147], ["O", 0.8192, 0.9834, 0.7821], ["Si", 0.4816, 0.3449, 0.8465], ["Si", 0.5474, 0.624, 0.5067], ["Si", 0.8463, 0.881, 0.5108], ["Si", 0.8213, 0.632, 0.5119], ["O", 0.2005, 0.9352, 0.6067], ["Si", 0.7414, 0.2122, 0.8621], ["Si", 0.8929, 0.5522, 0.6777], ["O", 0.658, 0.7924, 0.6438], ["Si", 0.9357, 0.8268, 0.6721], ["Si", 0.6499, 0.0013, 0.5579], ["N", 0.7617, 0.3841, 0.5522], ["N", 0.5742, 0.4834, 0.6093], ["Si", 0.545, 0.1955, 0.9205], ["Si", 0.291, 0.2879, 0.6004], ["O", 0.3563, 0.5753, 0.7443], ["N", 0.8445, 0.2379, 0.821], ["N", 0.5323, 0.9451, 0.8019], ["O", 0.3545, 0.2764, 0.7207], ["O", 0.5403, 0.9584, 0.5281], ["Si", 0.7528, 0.2459, 0.5751], ["O", 0.0791, 0.8081, 0.6621], ["N", 0.0971, 0.6618, 0.4632], ["O", 0.2764, 0.5283, 0.5101], ["N", 0.4214, 0.2666, 0.9432], ["O", 0.859, 0.451, 0.8678], ["Si", 0.5282, 0.839, 0.8399], ["N", 0.0664, 0.0581, 0.6634], ["N", 0.6516, 0.2263, 0.9599], ["N", 0.8248, 0.0098, 0.4814], ["N", 0.6949, 0.143, 0.5407], ["Si", 0.1545, 0.5792, 0.9325], ["Si", 0.1715, 0.0955, 0.9262], ["Si", 0.3536, 0.3984, 0.5084], ["N", 0.5074, 0.4747, 0.521], ["Si", 0.4169, 0.5126, 0.6253], ["O", 0.1426, 0.6284, 0.9817], ["O", 0.5814, 0.6307, 0.4552], ["N", 0.4279, 0.8087, 0.7324], ["Si", 0.0385, 0.237, 0.5744], ["N", 0.9373, 0.8251, 0.9706], ["N", 0.334, 0.6202, 0.8303], ["O", 0.9493, 0.6584, 0.5373]]}, "definitions": "The barrier for holes is the channel's valence edge less the insulator's, and that for electrons is the insulator's conduction edge less the channel's. By our own rule, the glass's valence edge passes over one filled level for every 20 anions, which in oxides usually puts it 0.2 to 0.7 eV under the highest, and with nitrogen can put it further. Its conduction edge passes over up to as many empty levels that are spread over fewer than ten atoms.", "notes_on_the_results": {"why_null": "Most of this design's stacks have no gap, so charge can cross their interfaces and pin the line-up. The mean barriers are left null, as are those of each stack with no gap."}, "run_times": ["r²SCAN and HSE06 on the channel's crystal in our DFT code (8 atoms): 15 s on 16 vCPUs (AMD EPYC).", "melt, quench and vibrations of the glass with PET-MAD, 6 runs (125 atoms): 1,807 to 3,124 s each on 4 vCPUs (AMD EPYC).", "r²SCAN relaxation of the glass in our DFT code, 5 runs (125 atoms): 89 to 434 s each on 16 vCPUs (AMD EPYC).", "levels of the glass in our DFT code, once with HSE06 and twice with dielectric-dependent PBE0, 5 runs (125 atoms): 281 to 481 s each on 16 vCPUs (AMD EPYC, Intel Xeon).", "r²SCAN relaxation of the glass in our DFT code, with no result: 279 s on 16 vCPUs (AMD EPYC).", "melt and quench of the insulator on the channel with PET-MAD, 10 runs (243 atoms): 512 to 3,422 s each on 16 vCPUs (AMD EPYC, Intel Xeon).", "r²SCAN relaxation of the stack in our DFT code, 10 runs (243 atoms): 163 to 437 s each on 16 vCPUs (AMD EPYC, Intel Xeon)."]}